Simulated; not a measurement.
{"formula": "TlInO3", "space_group": "R-3", "property": "orbital make-up of the electronic states", "method": {"name": "r²SCAN, with Löwdin's projections of the states", "program": "our DFT code", "known_error": "In our tests on 61 crystals, our DFT code and VASP agreed within 0.05 eV on a centre and 1 point on a share nine times in ten, but another choice of orbitals often changes a share by 10 to 60% of itself, and typically moves a centre by 0.1 eV, or by 0.3 for an early metal's d and 0.7 for a metal's p."}, "notes": ["Our DFT code projects the states on free atoms' orbitals, made orthogonal by Löwdin's method, and our own script averages over energy, so counts and shares are approximate.", "A shell's centre is the mean energy of the middle 80% of its filled states, over all its element's atoms, and its marks are the means around their 10% and 90% points. Its count includes its share of the bonds, so a formally empty shell has one too.", "What a shell has below the lowest energy that is counted, as in the 2s bands of N, O and F, is left out, so its count can be short.", "Energies are from the valence-band top, and states are counted down to −12 eV, or −17 for Tl 6s and In 5s. A shell may have gaps between its marks, so its centre is a mean and needn't be a level. Weight in a distant band can pull a mark far out, and the centre too.", "The shares of the highest filled and the lowest empty state are means over any states that are degenerate with them. Those within 0.3 eV can differ, since a flatter band nearby can outweigh that state.", "The rest of the states lies in shells that aren't named, such as most elements' outer s, or in no orbital, as between the atoms.", "These states are calculated without spin–orbit coupling, which would split In 5p and Tl 6p.", "The remaining notes are on the crystal's structure and ground state.", "The gap of an oxide of Zn, Cd, In or tetravalent Sn in r²SCAN is often half the real one."], "caution": "Some of these results are doubtful; see the notes after them.", "structure": {"cell": {"a": 5.637, "c": 14.768}, "sites": [["Tl", "6c", 0, 0, 0.1352], ["In", "6c", 0, 0, 0.3538], ["O", "18f", 0.0132, 0.3013, 0.2523]], "relaxed_in": "r²SCAN", "starting_structure": "a calculated one from the Open Quantum Materials Database"}, "values": {"filled_shells": {"Tl 6s": {"electrons_per_atom": 0.8, "centre_eV": -4.94, "lower_mark_eV": -5.6, "upper_mark_eV": -2.9}, "Tl 6p": {"electrons_per_atom": 0.7, "centre_eV": -2.56, "lower_mark_eV": -5.0, "upper_mark_eV": -1.0}, "In 5s": {"electrons_per_atom": 0.5, "centre_eV": -4.24, "lower_mark_eV": -5.8, "upper_mark_eV": -2.5}, "In 5p": {"electrons_per_atom": 0.7, "centre_eV": -2.6, "lower_mark_eV": -5.4, "upper_mark_eV": -1.1}, "O 2p": {"electrons_per_atom": 4.9, "centre_eV": -1.76, "lower_mark_eV": -4.7, "upper_mark_eV": -0.2}}, "shares_within_0.3_eV_of_the_valence_band_top_percent": {"O 2p": 93, "the rest": 6}, "shares_within_0.3_eV_of_the_conduction_band_bottom_percent": {"Tl 6s": 33, "In 5s": 25, "O 2p": 17, "Tl 6p": 1, "In 5p": 1, "the rest": 23}, "shares_of_the_highest_filled_state_percent": {"O 2p": 92, "the rest": 8}, "shares_of_the_lowest_empty_state_percent": {"Tl 6s": 38, "In 5s": 30, "O 2p": 6, "the rest": 26}}, "ground_state": {"method": "r²SCAN", "program": "our DFT code", "energy_above_hull_meV_per_atom": 25, "magnetic_order": "none"}, "notes_on_the_results": {"notes": ["At the conduction-band bottom the band is so light that few k-points lie near it, so the shares within 0.3 eV of it may be off by 10 points."]}, "run_times": {"this_property": ["Our DFT code, r²SCAN single point with density of states (10 atoms, 7×7×7 k-mesh, 12×12×12 k-mesh for the density of states): 24 s on 16 vCPUs (Intel Xeon)."]}}